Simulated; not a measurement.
{"material": "amorphous Sc₀.₇Nb₀.₃O₁.₈ on Si", "family": "amorphous insulators on silicon, germanium and other cubic channels", "design": {"channel": "Si", "host": "Sc", "guest": "Nb", "share": 0.3, "nitrogen": 0}, "what": "one periodic stack of amorphous Sc₀.₇Nb₀.₃O₁.₈ and Si(001), with two interfaces", "formula": "Nb12Sc28O88Si88", "method": "A stack is periodic, with two abrupt interfaces on Si(001), and has no native oxide, interlayer, hydrogen or fixed charge. The insulator has just enough extra anions to take the electrons of the faces' cut bonds. The insulator was melted and quenched between the faces by the learned potential PET-MAD, with every mass set to 25 u, under restraints that keep the channel whole, its back bonds free of anions, the anions apart and the film unpolarised. Then r²SCAN relaxed it for up to about eight steps at one k-point, with the channel's inner planes held, and lined up the two sides by the potentials at their atoms. The insulator's edges are medians over 6 cells of the glass alone, which PET-MAD quenched and r²SCAN relaxed. They are from PBE0 with 1/ε∞ of exact exchange, in one snapshot of PET-MAD's zero-point and 300 K vibrations. The channel's edges are HSE06's at r²SCAN's lattice, with the valence edge raised as spin–orbit coupling raises r²SCAN's. The code is our DFT code, but for the channel's lattice and spin–orbit shift and the glass's ε∞, which are VASP's.", "check_against_measurements": {"summary": "This method failed its check, against internal photoemission from one group on 12 channels and photoemission from seven groups on silicon. Between channels, a change in the insulator's conduction edge over the channel's valence edge was 0.68 eV off (root mean square), where 0.5 was allowed and predicting no change gives 0.70. A change of insulator was 0.69 eV off for electrons, against 0.64, and 0.87 for holes, against 0.92. Without silica, both were about twice as far off as predicting no change. Against internal photoemission, the conduction edges of insulators other than silica lay 0.5 eV too low on silicon, on average, and 0.5 eV too high on germanium. Barriers for holes were 0.7 eV too high on average, and Al₂O₃'s and HfO₂'s on silicon 0.9 to 2.3 eV too high. Nine of the alloy channels weren't compared, SiGe among them. The channel's gap, which the barrier for electrons subtracts, is unchecked, as are the density, the permittivity and the bonds.", "properties": {}}, "caveats": ["The potential feels no long-range field, and it sets where the ions near the interface end up, and so the interface's dipole. Melting eight pairs again in r²SCAN moved their mean barriers by up to 0.7 eV, and the standard errors leave that out.", "A stack has a gap if r²SCAN gives it over 0.3 eV at its one k-point. The others are averaged in, and the mean is unsound if they are the majority.", "By our own rule, a cell is partly crystallised if its cations' strongest Bragg peak is over half a perfect crystal's. Glassy ones have 0.15 to 0.4 of it, and some lie between.", "The hybrid's gaps of these glasses can miss those of real films by about 2 eV either way. Silica's is 9.9 eV against a measured 8.9 (Afanas'ev and Stesmans, 2000)."], "against_photoemission": "This very pair wasn't compared. In the check's Sc₂O₃ on Si, the insulator's conduction edge over the channel's valence edge is 0.33 eV below one group's measured value, and the barrier for holes is 0.51 eV above what follows from that group's gap of the insulator. This design may miss by another amount.", "this_stack": {"electron_barrier_ev": 0.323, "hole_barrier_ev": 4.008, "r2scan_gap_at_one_k_point_ev": 0.457}, "mean_of_all_stacks": {"electron_barrier_ev": 0.519, "hole_barrier_ev": 3.813, "percent_with_a_gap": 80.0}, "partly_crystallised": false, "strongest_bragg_peak_of_the_cations": 0.296, "mean_atom_of_the_channel_faces": {"bonds_to_insulator_anions": 2.0, "bonds_to_insulator_cations": 0.062, "bonds_along_the_face": 0.0, "share_with_under_four_bonds": 0.0}, "largest_force_left_ev_angstrom": 0.086, "quench_ps": 13.8, "structure_from_learned_potential": {"lattice_angstrom": [[10.88, 0.0, 0.0], [0.0, 10.88, 0.0], [0.0, 0.0, 31.221]], "sites_fractional": [["Si", 0.0197, 0.0172, 0.4309], ["Si", 0.2199, 0.2348, 0.4409], ["Si", 0.9776, 0.4994, 0.4392], ["Si", 0.2801, 0.7647, 0.4449], ["Si", 0.4854, 0.9735, 0.4341], ["Si", 0.7874, 0.2758, 0.4309], ["Si", 0.5231, 0.5309, 0.4345], ["Si", 0.739, 0.7297, 0.4386], ["Si", 0.1264, 0.3864, 0.3965], ["Si", 0.372, 0.1274, 0.3969], ["Si", 0.1331, 0.8662, 0.3962], ["Si", 0.3755, 0.6305, 0.3935], ["Si", 0.6261, 0.3768, 0.3941], ["Si", 0.8837, 0.129, 0.3868], ["Si", 0.6315, 0.8717, 0.3924], ["Si", 0.8734, 0.6273, 0.3911], ["Si", 0.0093, 0.26, 0.3478], ["Si", 0.2513, 0.9995, 0.3507], ["Si", 0.0026, 0.7517, 0.3498], ["Si", 0.2518, 0.5024, 0.3504], ["Si", 0.4982, 0.2497, 0.3512], ["Si", 0.7506, 0.0008, 0.3483], ["Si", 0.5022, 0.7517, 0.3485], ["Si", 0.7494, 0.5001, 0.3483], ["Si", 0.125, 0.125, 0.3049], ["Si", 0.375, 0.375, 0.3049], ["Si", 0.125, 0.625, 0.3049], ["Si", 0.375, 0.875, 0.3049], ["Si", 0.625, 0.125, 0.3049], ["Si", 0.875, 0.375, 0.3049], ["Si", 0.625, 0.625, 0.3049], ["Si", 0.875, 0.875, 0.3049], ["Si", 0.0, 0.0, 0.2614], ["Si", 0.25, 0.25, 0.2614], ["Si", 0.0, 0.5, 0.2614], ["Si", 0.25, 0.75, 0.2614], ["Si", 0.5, 0.0, 0.2614], ["Si", 0.75, 0.25, 0.2614], ["Si", 0.5, 0.5, 0.2614], ["Si", 0.75, 0.75, 0.2614], ["Si", 0.125, 0.375, 0.2178], ["Si", 0.375, 0.125, 0.2178], ["Si", 0.125, 0.875, 0.2178], ["Si", 0.375, 0.625, 0.2178], ["Si", 0.625, 0.375, 0.2178], ["Si", 0.875, 0.125, 0.2178], ["Si", 0.625, 0.875, 0.2178], ["Si", 0.875, 0.625, 0.2178], ["Si", 0.0, 0.25, 0.1742], ["Si", 0.25, 0.0, 0.1742], ["Si", 0.0, 0.75, 0.1742], ["Si", 0.25, 0.5, 0.1742], ["Si", 0.5, 0.25, 0.1742], ["Si", 0.75, 0.0, 0.1742], ["Si", 0.5, 0.75, 0.1742], ["Si", 0.75, 0.5, 0.1742], ["Si", 0.125, 0.125, 0.1307], ["Si", 0.375, 0.375, 0.1307], ["Si", 0.125, 0.625, 0.1307], ["Si", 0.375, 0.875, 0.1307], ["Si", 0.625, 0.125, 0.1307], ["Si", 0.875, 0.375, 0.1307], ["Si", 0.625, 0.625, 0.1307], ["Si", 0.875, 0.875, 0.1307], ["Si", 0.0005, 0.0005, 0.0861], ["Si", 0.2479, 0.2515, 0.086], ["Si", 0.9978, 0.5017, 0.0862], ["Si", 0.2508, 0.7503, 0.0864], ["Si", 0.4991, 0.0007, 0.0877], ["Si", 0.7474, 0.2539, 0.0882], ["Si", 0.4993, 0.5018, 0.0851], ["Si", 0.7499, 0.7495, 0.0853], ["Si", 0.1235, 0.3772, 0.042], ["Si", 0.3754, 0.1259, 0.0438], ["Si", 0.1253, 0.8749, 0.0421], ["Si", 0.3757, 0.6282, 0.0405], ["Si", 0.6251, 0.3743, 0.0422], ["Si", 0.8744, 0.1323, 0.0455], ["Si", 0.6231, 0.8781, 0.0433], ["Si", 0.8741, 0.6246, 0.0402], ["Si", 0.9794, 0.2687, 0.9988], ["Si", 0.274, 0.9808, 0.0004], ["Si", 0.0199, 0.7333, 0.9972], ["Si", 0.2259, 0.5239, 0.9986], ["Si", 0.5156, 0.2305, 0.9991], ["Si", 0.7276, 0.0315, 0.004], ["Si", 0.4823, 0.7758, 0.9973], ["Si", 0.7705, 0.4737, 0.9973], ["O", 0.6088, 0.6722, 0.8574], ["O", 0.2946, 0.0854, 0.7102], ["O", 0.4392, 0.9985, 0.651], ["O", 0.3769, 0.8778, 0.448], ["Nb", 0.9877, 0.2501, 0.6016], ["O", 0.7058, 0.519, 0.9542], ["O", 0.9854, 0.7567, 0.7432], ["O", 0.2807, 0.6089, 0.5895], ["Nb", 0.8422, 0.4579, 0.8092], ["O", 0.7659, 0.2042, 0.4761], ["O", 0.2237, 0.9419, 0.7877], ["O", 0.0545, 0.1554, 0.5555], ["O", 0.7144, 0.8512, 0.7888], ["O", 0.8692, 0.8675, 0.5885], ["Sc", 0.3099, 0.4652, 0.7511], ["Sc", 0.0924, 0.6764, 0.695], ["Sc", 0.7914, 0.7335, 0.6271], ["Sc", 0.759, 0.4738, 0.5986], ["Sc", 0.233, 0.2425, 0.55], ["Nb", 0.1311, 0.1213, 0.9121], ["Sc", 0.9248, 0.1299, 0.506], ["O", 0.2386, 0.8739, 0.6059], ["Sc", 0.5624, 0.8146, 0.8963], ["O", 0.4208, 0.8333, 0.5573], ["Sc", 0.925, 0.6934, 0.5246], ["O", 0.5065, 0.244, 0.509], ["O", 0.7475, 0.8495, 0.888], ["O", 0.1897, 0.6125, 0.748], ["O", 0.929, 0.0106, 0.772], ["O", 0.61, 0.2627, 0.693], ["O", 0.7995, 0.9919, 0.9618], ["O", 0.2325, 0.7969, 0.6972], ["O", 0.7714, 0.4708, 0.8618], ["Sc", 0.7552, 0.0051, 0.5983], ["O", 0.3654, 0.5105, 0.6804], ["Sc", 0.6025, 0.9006, 0.6896], ["O", 0.3871, 0.2859, 0.7411], ["O", 0.1397, 0.3483, 0.7502], ["O", 0.4613, 0.472, 0.8822], ["Sc", 0.7874, 0.7485, 0.8385], ["O", 0.1255, 0.1609, 0.8087], ["O", 0.9047, 0.4721, 0.7359], ["Nb", 0.4322, 0.9804, 0.5887], ["O", 0.8772, 0.3714, 0.9843], ["O", 0.1395, 0.3425, 0.5965], ["Nb", 0.484, 0.3957, 0.5293], ["O", 0.0705, 0.9854, 0.6602], ["O", 0.1999, 0.2624, 0.8864], ["O", 0.8788, 0.2379, 0.7234], ["O", 0.968, 0.8071, 0.8296], ["O", 0.8704, 0.1271, 0.6272], ["O", 0.6321, 0.5195, 0.7192], ["O", 0.8187, 0.4018, 0.6598], ["Sc", 0.6137, 0.6813, 0.7614], ["Sc", 0.0649, 0.9843, 0.8213], ["O", 0.5593, 0.004, 0.4769], ["Sc", 0.3295, 0.7556, 0.7513], ["O", 0.6245, 0.433, 0.5574], ["O", 0.4563, 0.8509, 0.7885], ["O", 0.9529, 0.978, 0.4751], ["Nb", 0.8463, 0.8616, 0.7458], ["Sc", 0.351, 0.3614, 0.9149], ["O", 0.2696, 0.4684, 0.9534], ["O", 0.798, 0.0738, 0.5423], ["O", 0.4981, 0.9537, 0.858], ["O", 0.0113, 0.5182, 0.8191], ["Nb", 0.5523, 0.0155, 0.7948], ["O", 0.358, 0.3803, 0.5697], ["O", 0.3765, 0.8799, 0.9845], ["O", 0.6584, 0.8723, 0.6313], ["Sc", 0.9399, 0.0941, 0.6849], ["O", 0.8041, 0.7586, 0.4835], ["Sc", 0.3864, 0.5931, 0.8386], ["O", 0.6918, 0.0988, 0.8105], ["Nb", 0.3362, 0.8863, 0.8414], ["Nb", 0.731, 0.3763, 0.7109], ["O", 0.9723, 0.7345, 0.6505], ["Sc", 0.038, 0.861, 0.6111], ["Sc", 0.8909, 0.913, 0.9187], ["O", 0.6553, 0.598, 0.6317], ["O", 0.2506, 0.2819, 0.4889], ["Sc", 0.6305, 0.5272, 0.8981], ["O", 0.9782, 0.7909, 0.9522], ["O", 0.2517, 0.7278, 0.8167], ["O", 0.0427, 0.2482, 0.6646], ["O", 0.8016, 0.9747, 0.7016], ["O", 0.2201, 0.9865, 0.8704], ["O", 0.7328, 0.3488, 0.7756], ["O", 0.4565, 0.2748, 0.9544], ["Sc", 0.2735, 0.4435, 0.6285], ["O", 0.4393, 0.5975, 0.7749], ["O", 0.6292, 0.6289, 0.448], ["Sc", 0.6379, 0.1174, 0.5132], ["O", 0.0838, 0.7656, 0.5548], ["O", 0.7296, 0.7619, 0.7127], ["O", 0.3249, 0.0924, 0.5677], ["O", 0.3823, 0.757, 0.8785], ["O", 0.458, 0.4945, 0.4804], ["O", 0.8877, 0.3789, 0.4473], ["Sc", 0.1183, 0.3438, 0.8225], ["Sc", 0.0784, 0.678, 0.7982], ["O", 0.2215, 0.0434, 0.9557], ["O", 0.1229, 0.628, 0.9873], ["O", 0.6199, 0.1266, 0.9883], ["O", 0.9984, 0.57, 0.4841], ["O", 0.5487, 0.0368, 0.7331], ["O", 0.1066, 0.1338, 0.45], ["O", 0.0361, 0.2052, 0.9546], ["O", 0.9961, 0.042, 0.8845], ["O", 0.4942, 0.7535, 0.7093], ["O", 0.8795, 0.3443, 0.5736], ["Nb", 0.0232, 0.3782, 0.7073], ["O", 0.2619, 0.7216, 0.4952], ["Sc", 0.2673, 0.1285, 0.7717], ["Sc", 0.249, 0.9521, 0.6678], ["Sc", 0.5226, 0.5987, 0.6742], ["O", 0.5797, 0.0569, 0.5747], ["O", 0.9303, 0.299, 0.8196], ["O", 0.7719, 0.6151, 0.791], ["Sc", 0.8374, 0.18, 0.7845], ["Nb", 0.4368, 0.1933, 0.6946], ["O", 0.3681, 0.274, 0.6509], ["Nb", 0.2588, 0.7466, 0.5578], ["O", 0.1081, 0.492, 0.6722], ["O", 0.5452, 0.7348, 0.9528], ["O", 0.2738, 0.4497, 0.8169], ["O", 0.4198, 0.1148, 0.8055], ["O", 0.843, 0.6189, 0.5761]]}, "structure_after_r2scan": {"lattice_angstrom": [[10.88, 0.0, 0.0], [0.0, 10.88, 0.0], [0.0, 0.0, 31.221]], "sites_fractional": [["Si", 0.024, 0.0151, 0.4291], ["Si", 0.2193, 0.2338, 0.4386], ["Si", 0.9728, 0.4943, 0.4387], ["Si", 0.2765, 0.7604, 0.4398], ["Si", 0.4779, 0.9699, 0.4327], ["Si", 0.7844, 0.2723, 0.4303], ["Si", 0.5201, 0.5269, 0.4325], ["Si", 0.7317, 0.7262, 0.4376], ["Si", 0.1237, 0.3852, 0.3963], ["Si", 0.3702, 0.1265, 0.3961], ["Si", 0.1311, 0.8633, 0.3938], ["Si", 0.3757, 0.6271, 0.391], ["Si", 0.6249, 0.3734, 0.3935], ["Si", 0.8837, 0.1271, 0.3869], ["Si", 0.6282, 0.8712, 0.3926], ["Si", 0.8695, 0.6249, 0.3916], ["Si", 0.0078, 0.2588, 0.3475], ["Si", 0.2507, 0.9985, 0.3497], ["Si", 0.9987, 0.7483, 0.3492], ["Si", 0.2493, 0.4999, 0.3494], ["Si", 0.4972, 0.2479, 0.3503], ["Si", 0.7495, 0.9993, 0.3484], ["Si", 0.5024, 0.7514, 0.3476], ["Si", 0.7479, 0.4984, 0.348], ["Si", 0.125, 0.125, 0.3049], ["Si", 0.375, 0.375, 0.3049], ["Si", 0.125, 0.625, 0.3049], ["Si", 0.375, 0.875, 0.3049], ["Si", 0.625, 0.125, 0.3049], ["Si", 0.875, 0.375, 0.3049], ["Si", 0.625, 0.625, 0.3049], ["Si", 0.875, 0.875, 0.3049], ["Si", 0.0, 0.0, 0.2614], ["Si", 0.25, 0.25, 0.2614], ["Si", 0.0, 0.5, 0.2614], ["Si", 0.25, 0.75, 0.2614], ["Si", 0.5, 0.0, 0.2614], ["Si", 0.75, 0.25, 0.2614], ["Si", 0.5, 0.5, 0.2614], ["Si", 0.75, 0.75, 0.2614], ["Si", 0.125, 0.375, 0.2178], ["Si", 0.375, 0.125, 0.2178], ["Si", 0.125, 0.875, 0.2178], ["Si", 0.375, 0.625, 0.2178], ["Si", 0.625, 0.375, 0.2178], ["Si", 0.875, 0.125, 0.2178], ["Si", 0.625, 0.875, 0.2178], ["Si", 0.875, 0.625, 0.2178], ["Si", 0.0, 0.25, 0.1742], ["Si", 0.25, 0.0, 0.1742], ["Si", 0.0, 0.75, 0.1742], ["Si", 0.25, 0.5, 0.1742], ["Si", 0.5, 0.25, 0.1742], ["Si", 0.75, 0.0, 0.1742], ["Si", 0.5, 0.75, 0.1742], ["Si", 0.75, 0.5, 0.1742], ["Si", 0.125, 0.125, 0.1307], ["Si", 0.375, 0.375, 0.1307], ["Si", 0.125, 0.625, 0.1307], ["Si", 0.375, 0.875, 0.1307], ["Si", 0.625, 0.125, 0.1307], ["Si", 0.875, 0.375, 0.1307], ["Si", 0.625, 0.625, 0.1307], ["Si", 0.875, 0.875, 0.1307], ["Si", 0.001, 0.9988, 0.0869], ["Si", 0.2492, 0.2509, 0.0862], ["Si", 0.9959, 0.5019, 0.086], ["Si", 0.2503, 0.7484, 0.0874], ["Si", 0.4998, 0.0027, 0.0878], ["Si", 0.7489, 0.2517, 0.0885], ["Si", 0.4999, 0.5002, 0.0861], ["Si", 0.7518, 0.7479, 0.0854], ["Si", 0.1213, 0.3742, 0.0429], ["Si", 0.3791, 0.1309, 0.0424], ["Si", 0.1247, 0.8722, 0.0432], ["Si", 0.3715, 0.6218, 0.0426], ["Si", 0.6289, 0.3765, 0.0433], ["Si", 0.8722, 0.125, 0.046], ["Si", 0.6236, 0.8766, 0.0448], ["Si", 0.8734, 0.6241, 0.0382], ["Si", 0.9752, 0.2639, 0.0019], ["Si", 0.2781, 0.9754, 0.0045], ["Si", 0.0244, 0.7307, 0.9973], ["Si", 0.2234, 0.5185, 0.9998], ["Si", 0.5277, 0.2358, 0.999], ["Si", 0.7269, 0.0251, 0.0035], ["Si", 0.4795, 0.7701, 0.0034], ["Si", 0.7707, 0.4698, 0.9961], ["O", 0.6071, 0.6054, 0.867], ["O", 0.2991, 0.0521, 0.7103], ["O", 0.4112, 0.0129, 0.6417], ["O", 0.3685, 0.8758, 0.4474], ["Nb", 0.9642, 0.2305, 0.5977], ["O", 0.706, 0.4995, 0.9505], ["O", 0.993, 0.7219, 0.7409], ["O", 0.2686, 0.5964, 0.5845], ["Nb", 0.8165, 0.3953, 0.807], ["O", 0.7549, 0.1972, 0.4745], ["O", 0.2412, 0.913, 0.7895], ["O", 0.0368, 0.1384, 0.5524], ["O", 0.7057, 0.7951, 0.7981], ["O", 0.8624, 0.8377, 0.5806], ["Sc", 0.3024, 0.4393, 0.7453], ["Sc", 0.0965, 0.6597, 0.6907], ["Sc", 0.8006, 0.7092, 0.6243], ["Sc", 0.7373, 0.457, 0.5944], ["Sc", 0.2064, 0.2374, 0.5445], ["Nb", 0.1204, 0.1008, 0.9183], ["Sc", 0.9118, 0.1151, 0.5013], ["O", 0.2344, 0.8659, 0.6012], ["Sc", 0.56, 0.7569, 0.9013], ["O", 0.4083, 0.8221, 0.5515], ["Sc", 0.9136, 0.6871, 0.5232], ["O", 0.5038, 0.2426, 0.5087], ["O", 0.7449, 0.7967, 0.8908], ["O", 0.1887, 0.5876, 0.7432], ["O", 0.9441, 0.9704, 0.7837], ["O", 0.5854, 0.228, 0.6847], ["O", 0.79, 0.981, 0.9597], ["O", 0.2396, 0.7766, 0.6958], ["O", 0.7474, 0.3845, 0.8598], ["Sc", 0.7421, 0.9736, 0.5918], ["O", 0.3508, 0.496, 0.6751], ["Sc", 0.6408, 0.8677, 0.6999], ["O", 0.3743, 0.2582, 0.737], ["O", 0.1184, 0.3306, 0.7436], ["O", 0.4352, 0.4252, 0.8781], ["Sc", 0.773, 0.6798, 0.8449], ["O", 0.1542, 0.14, 0.8057], ["O", 0.8766, 0.434, 0.7328], ["Nb", 0.4051, 0.9751, 0.5808], ["O", 0.8781, 0.3668, 0.9843], ["O", 0.1053, 0.3358, 0.5914], ["Nb", 0.4566, 0.39, 0.5265], ["O", 0.0669, 0.9656, 0.6574], ["O", 0.1972, 0.2285, 0.8908], ["O", 0.8621, 0.2045, 0.7162], ["O", 0.938, 0.7428, 0.8187], ["O", 0.8577, 0.0896, 0.6224], ["O", 0.617, 0.4819, 0.7152], ["O", 0.8001, 0.3711, 0.656], ["Sc", 0.6077, 0.6453, 0.7625], ["Sc", 0.0904, 0.9787, 0.8237], ["O", 0.5477, 0.9979, 0.4768], ["Sc", 0.3263, 0.7324, 0.7524], ["O", 0.5851, 0.44, 0.5593], ["O", 0.4566, 0.803, 0.7937], ["O", 0.9567, 0.9662, 0.4724], ["Nb", 0.8623, 0.8176, 0.7628], ["Sc", 0.3404, 0.3321, 0.9197], ["O", 0.2682, 0.4504, 0.9564], ["O", 0.7879, 0.0526, 0.5379], ["O", 0.4975, 0.9032, 0.8639], ["O", 0.9827, 0.4731, 0.8163], ["Nb", 0.563, 0.9661, 0.8034], ["O", 0.331, 0.3628, 0.5678], ["O", 0.3773, 0.8736, 0.9877], ["O", 0.6846, 0.8579, 0.6394], ["Sc", 0.9249, 0.0608, 0.6799], ["O", 0.7941, 0.7559, 0.4833], ["Sc", 0.372, 0.5515, 0.8369], ["O", 0.7064, 0.0462, 0.8164], ["Nb", 0.3359, 0.8419, 0.8453], ["Nb", 0.7115, 0.3378, 0.7065], ["O", 0.9811, 0.7221, 0.6445], ["Sc", 0.0334, 0.855, 0.6045], ["Sc", 0.8767, 0.8943, 0.9177], ["O", 0.6572, 0.5854, 0.6331], ["O", 0.2527, 0.2875, 0.4864], ["Sc", 0.6134, 0.4453, 0.9008], ["O", 0.9818, 0.7923, 0.9525], ["O", 0.2381, 0.694, 0.8168], ["O", 0.0235, 0.2231, 0.6594], ["O", 0.8117, 0.9552, 0.7208], ["O", 0.223, 0.9459, 0.873], ["O", 0.71, 0.2941, 0.7698], ["O", 0.4923, 0.2938, 0.9518], ["Sc", 0.2473, 0.4339, 0.6236], ["O", 0.4293, 0.5626, 0.7733], ["O", 0.6229, 0.6251, 0.4484], ["Sc", 0.6285, 0.1101, 0.512], ["O", 0.0798, 0.7607, 0.5495], ["O", 0.7478, 0.731, 0.7228], ["O", 0.3066, 0.0859, 0.5554], ["O", 0.3767, 0.7048, 0.8795], ["O", 0.4471, 0.488, 0.4769], ["O", 0.8838, 0.3734, 0.4488], ["Sc", 0.1006, 0.316, 0.8115], ["Sc", 0.0749, 0.6251, 0.795], ["O", 0.2276, 0.0356, 0.9585], ["O", 0.1262, 0.6252, 0.985], ["O", 0.6248, 0.1263, 0.9881], ["O", 0.9934, 0.5652, 0.4838], ["O", 0.5605, 0.9825, 0.7431], ["O", 0.1098, 0.13, 0.4506], ["O", 0.0269, 0.1903, 0.9579], ["O", 0.9989, 0.0173, 0.8849], ["O", 0.5051, 0.7258, 0.7108], ["O", 0.8451, 0.3139, 0.5705], ["Nb", 0.9995, 0.3543, 0.7017], ["O", 0.2544, 0.7076, 0.4894], ["Sc", 0.3015, 0.0958, 0.7728], ["Sc", 0.2442, 0.9314, 0.665], ["Sc", 0.5146, 0.5792, 0.672], ["O", 0.5658, 0.0308, 0.5715], ["O", 0.9222, 0.2442, 0.8073], ["O", 0.7415, 0.552, 0.7944], ["Sc", 0.8226, 0.1204, 0.7749], ["Nb", 0.4106, 0.1753, 0.6848], ["O", 0.3223, 0.2624, 0.6481], ["Nb", 0.252, 0.7321, 0.5508], ["O", 0.085, 0.4739, 0.6687], ["O", 0.5421, 0.7179, 0.9605], ["O", 0.2468, 0.43, 0.8102], ["O", 0.4405, 0.0804, 0.8119], ["O", 0.8363, 0.593, 0.5735]]}, "definitions": "The barrier for holes is the channel's valence edge less the insulator's, and that for electrons is the insulator's conduction edge less the channel's. By our own rule, the glass's valence edge passes over one filled level for every 20 anions, which in oxides usually puts it 0.2 to 0.7 eV under the highest, and with nitrogen can put it further. Its conduction edge passes over up to as many empty levels that are spread over fewer than ten atoms.", "run_times": ["r²SCAN and HSE06 on the channel's crystal in our DFT code (8 atoms): 26 s on 16 vCPUs (Intel Xeon).", "melt, quench and vibrations of the glass with PET-MAD, 6 runs (101 atoms): 1,791 to 2,035 s each on 4 vCPUs (AMD EPYC).", "r²SCAN relaxation of the glass in our DFT code, 6 runs (101 atoms): 154 to 974 s each on 16 vCPUs (AMD EPYC, Intel Xeon).", "levels of the glass in our DFT code, once with HSE06 and twice with dielectric-dependent PBE0, 6 runs (101 atoms): 238 to 1,320 s each on 16 vCPUs (AMD EPYC, Intel Xeon).", "melt and quench of the insulator on the channel with PET-MAD, 10 runs (216 atoms): 394 to 1,164 s each on 16 vCPUs (AMD EPYC, Intel Xeon).", "r²SCAN relaxation of the stack in our DFT code, 10 runs (216 atoms): 135 to 239 s each on 16 vCPUs (AMD EPYC, Intel Xeon)."]}